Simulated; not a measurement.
{"formula": "K2Sc2ZrTe6", "space_group": "C2/m", "property": "relaxed structure and formation energy", "method": {"name": "r²SCAN+rVV10", "program": "dft"}, "notes": ["A learned potential took the relaxation's first steps, and DFT finished it. No distortion of lower symmetry was looked for, except any that an order of spins or orbitals brings, so the crystal may be unstable against one.", "The values with spin–orbit coupling rest on a further run, with no atom moved. All the others leave it out.", "The hull is built from a list of measured and predicted phases of these elements, in the same method. Most of those were relaxed by a learned potential and then loosely by DFT, which in a few left the potential's cell as it was.", "In our tests the cohesive energies of 22 transition metals missed by 0.4 eV per atom on average, and a compound carries its elements' errors in proportion.", "A label such as Te1 counts that element's sites, in the structure's order.", "The formation energy is relative to bcc K, hcp Sc (ferromagnetic in r²SCAN+rVV10, unlike the real metal; the moments lower that metal by about 40 meV per Sc atom), ω-Zr (lower in r²SCAN+rVV10 than its usual form) and trigonal Te.", "Our list of phases has no other structure of this formula, so none was compared.", "Without spin–orbit coupling, a narrow gap in r²SCAN+rVV10 of a compound of Sb, Te, Hg or Tl can be too wide as well as too narrow.", "With spin–orbit coupling a gap in r²SCAN+rVV10 is usually too narrow, so it needn't be nearer the real one than the gap without."], "caution": "Some of these results are doubtful; see the notes after them.", "values": {"formation_energy_eV_per_atom": -1.358, "energy_above_hull_meV_per_atom": 10, "cohesive_energy_eV_per_atom": 4.2, "band_gap_eV": 0.63, "gap_is_direct": false, "least_direct_gap_eV": 1.11, "density_g_per_cm3": 4.55, "volume_Å3_per_atom": 34.02, "magnetic_order": "none", "formation_energy_with_spin_orbit_eV_per_atom": -1.35, "band_gap_with_spin_orbit_eV": 0.33, "least_direct_gap_with_spin_orbit_eV": 0.79, "dimensions_of_bonding": 3, "is_polar": false, "nearest_neighbours_Å": {"Zr–Te": 2.91, "Sc–Te": 2.93, "K–Te": 3.46}, "neighbours": {"K": "6 Te at 3.46 Å", "Sc": "6 Te (4 at 2.93 and 2 at 2.94 Å) [ScTe₆ octahedron]", "Zr": "6 Te (4 at 2.91 and 2 at 2.93 Å) [ZrTe₆ octahedron]", "Te1": "2 Sc at 2.93 Å, 1 Zr at 2.93 Å and 2 K at 3.46 Å", "Te2": "1 Zr at 2.91 Å, 2 Sc at 2.93 and 2.94 Å and 2 K at 3.46 Å"}, "lowest_mixture_of_other_formulas": [{"formula": "KScTe2", "space_group": "R-3m", "share_of_atoms": 0.727, "formation_energy_eV_per_atom": -1.485, "structure_is_by_analogy": true}, {"formula": "ZrTe2", "space_group": "P-3m1", "share_of_atoms": 0.273, "formation_energy_eV_per_atom": -1.057, "structure_is_from": "the Materials Project"}], "energy_above_that_mixture_meV_per_atom": 10}, "structure": {"cell": {"a": 7.228, "b": 12.514, "c": 8.622, "beta": 106.34}, "sites": [["K", "4g", 0, 0.1664, 0], ["Sc", "4h", 0, 0.3318, 0.5], ["Zr", "2c", 0, 0, 0.5], ["Te", "4i", 0.2677, 0, 0.2996], ["Te", "8j", 0.2357, 0.1642, 0.702]], "relaxed_in": "r²SCAN+rVV10", "before_relaxation": {"source": "a calculated one from the Alexandria database", "space_group": "C2/m", "cell": {"a": 7.261, "b": 12.566, "c": 8.807, "beta": 106.01}, "sites": [["K", "4g", 0, 0.1665, 0], ["Sc", "4h", 0, 0.332, 0.5], ["Zr", "2c", 0, 0, 0.5], ["Te", "4i", 0.2685, 0, 0.3026], ["Te", "8j", 0.234, 0.1646, 0.6987]]}}, "notes_on_the_results": {"notes": ["With a gap as narrow as this crystal's, r²SCAN+rVV10 can put the wrong valley lowest, as it does in Ge.", "Through its 6 Te, Sc shares edges with 3 Sc and 3 Zr. Through its 6 Te, Zr shares edges with 6 Sc. That count leaves out K.", "The relaxed crystal is itself among the listed phases, one from Alexandria.", "No moments survive from a start with parallel spins.", "The band gap is indirect, from Γ to the zone-boundary point k = (0, 1, 0). The least direct gap lies at Γ. Here k is in the reciprocal axes of the conventional cell."], "on_the_method": {"known_error": "On compounds with a large volume per atom in our tests, it missed measured formation enthalpies by 0.06 eV per atom and volumes by 1.7% on average. Its competing phases and elements may have used any of our builds. Put on one zero, their energies agreed within 0.13 meV per atom in nine of ten, but about one magnetic run in fifty ended in another state."}}, "run_times": {"relaxation_and_ground_state": ["The learned potential PET-MAD, first guess at the structure, which DFT may not use (11 atoms): 11 s on 4 vCPUs (Intel Xeon).", "r²SCAN+rVV10 single point, 2 runs (11 atoms): 9 s (32 k-points) and 13 s (30 k-points, spin-polarised) on 4 vCPUs (AMD EPYC).", "r²SCAN+rVV10 single point, 2 runs (11 atoms): 7 s (128 k-points) and 8 s (100 k-points) on 16 vCPUs (AMD EPYC).", "r²SCAN+rVV10 relaxation (11 atoms, 48 k-points, 5 steps): 9 s on 16 vCPUs (AMD EPYC).", "r²SCAN+rVV10 single point with band energies, 2 runs (11 atoms, 63 k-points): 10 s (bands at 42 k-points) and 14 s (bands at 136 k-points) on 16 vCPUs.", "r²SCAN+rVV10+SOC single point with band energies, 2 runs (11 atoms, 32 k-points): 11 s (bands at 11 k-points) and 15 s (with a search for the band edges over many further k-points) on 16 vCPUs (AMD EPYC).", "Together these used 22 vCPU-minutes."]}}